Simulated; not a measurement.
{"formula": "KAmGeS4", "space_group": "P2_1", "property": "magnetic ground state among collinear orders", "method": {"name": "r²SCAN+rVV10", "program": "dft", "known_error": "On compounds of Ce, Yb and the actinides in our tests, it told rightly whether a magnet has a net moment or is an antiferromagnet in 29 of 41, and gave moments to 30 of 43 that have no magnetic order."}, "notes": ["The moments are spins alone, and a site's is that within a sphere whose radius is about 0.4 of its atom's shortest bond.", "A label such as S1 counts that element's sites, in the structure's order.", "The values with spin–orbit coupling rest on a further run, with no atom moved and the spins started along c. All the others leave it out.", "Nearly all the compounds of Am from which the hull is built are copies of like elements' compounds, so a missing competing phase is likelier than usual.", "A partly filled 5f shell has several states in r²SCAN, and a calculation can end in one that is up to 0.1 eV per atom above the lowest, with another gap and another ranking of the magnetic orders. In our tests against measurement, r²SCAN bound trivalent americium too weakly, by about 0.8 eV for each Am atom, and tetravalent by 0.4. So it can make americium divalent where it really isn't.", "The moments on americium are the spins alone, without the orbital moment. In trivalent americium, the usual kind, the orbital moment cancels the spin, so americium may really have no moment.", "r²SCAN puts the filled 5f levels of americium too high and the empty ones too low, so the real gap may be much wider than r²SCAN's.", "The ground state's two gaps alone don't show whether spin–orbit coupling has inverted the bands.", "With spin–orbit coupling a gap in r²SCAN+rVV10 is usually too narrow, unless the bands are inverted, so it needn't be nearer the real one than the gap without."], "caution": "Some of these results are doubtful; see the notes after them.", "values": {"magnetic_order": "ferromagnetic", "kind_of_order_is_decided_in_this_method": false, "net_moment_μB_per_formula_unit": 6.0, "magnetisation_T": 0.39, "site_moments_μB": {"Am": 5.88, "S1": -0.04, "S3": -0.04, "S4": -0.04}, "with_spin_orbit": {"sizes_of_spin_moments_μB": {"Am": 5.68}, "net_spin_moment_μB_per_formula_unit": 5.85}, "without_it_on_the_same_k_points": {"sizes_of_spin_moments_μB": {"Am": 5.88}, "net_spin_moment_μB_per_formula_unit": 6.0}, "list_of_orders": [{"order": "parallel spins", "energy_meV_per_magnetic_atom": 0}, {"order": "spins opposed in none of the Am–Am pairs at 4.46 Å, none at 5.14 Å and all at 8.02 Å", "energy_meV_per_magnetic_atom": 0.4}, {"order": "spins opposed in 1/4 of the Am–Am pairs at 4.46 Å, 1/4 at 5.14 Å and 1/4 at 8.02 Å", "energy_meV_per_magnetic_atom": 3.6}, {"order": "spins opposed in none of the Am–Am pairs at 4.46 Å, all at 5.14 Å and none at 8.02 Å", "energy_meV_per_magnetic_atom": 5.7}, {"order": "spins opposed in all of the Am–Am pairs at 4.46 Å, none at 5.14 Å and none at 8.02 Å", "energy_meV_per_magnetic_atom": 7.4}]}, "structure": {"cell": {"a": 6.584, "b": 6.706, "c": 8.494, "beta": 107.61}, "sites": [["K", "2a", 0.2378, 0, 0.4366], ["Am", "2a", 0.2657, 0.0248, 0.9432], ["Ge", "2a", 0.2812, 0.4793, 0.1819], ["S", "2a", 0.0717, 0.4217, 0.9275], ["S", "2a", 0.0825, 0.472, 0.3464], ["S", "2a", 0.4725, 0.7428, 0.7726], ["S", "2a", 0.4771, 0.7522, 0.2091]], "relaxed_in": "r²SCAN+rVV10", "starting_structure": "a guess, made by putting other elements into another crystal's structure, with its cell estimated from like compounds, by learned potentials and a fit to DFT's volumes"}, "ground_state": {"method": "r²SCAN+rVV10", "program": "dft", "energy_above_hull_meV_per_atom": 0}, "notes_on_the_results": {"notes": ["By their coarse meshes of k-points, the list's energies can be several meV off.", "The magnetic order is undecided, since the lowest states are too close to rank with confidence. One of them has opposed spins and no net moment, and the values are for another.", "This is the lowest state found from 11 collinear starts. The list's distances and energies, per Am, are from rougher runs with fewer k-points, on the structure relaxed from parallel spins. With the full k-points, and relaxed only where that promised a gain, the best other state lies 0.4 meV per Am higher. In the rougher runs, an opposed order at +3.6 meV per Am has a gap in r²SCAN+rVV10 that is 0.09 eV wider than parallel spins'. The list leaves out further states, from +6.0 up."]}}